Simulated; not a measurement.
{"formula": "MgTe", "space_group": "P6_3mc", "property": "electric field gradients and quadrupole couplings", "method": {"name": "r²SCAN+rVV10", "program": "dft", "known_error": "In our tests on 74 crystals, 83 quadrupole couplings of various elements lay typically 10% from the measured ones, and within 25% four times in five, though small ones can be far off."}, "notes": ["The gradients are for atoms at rest. Vzz is the tensor's principal value of largest size. A coupling is the size of eQVzz/h, for the isotope's tabulated quadrupole moment Q (Stone, IAEA, INDC(NDS)-0833, 2021).", "Spin–orbit coupling is left out, which can move the gradients at and beside Te. In our tests it moved some heavy elements' by next to nothing, and Bi's in Bi₂Se₃ by over half.", "The remaining notes are on the crystal's structure and ground state.", "The gap in r²SCAN+rVV10 is typically 20 to 30% too narrow, by our tests.", "With spin–orbit coupling a gap in r²SCAN+rVV10 is usually too narrow, so it needn't be nearer the real one than the gap without."], "values": {"sites": {"Mg": {"Vzz_1e21_V_per_m2": 0.044, "asymmetry": 0.0, "Vzz_axis": "along c (towards a neighbouring Te)", "isotope": "25Mg", "quadrupole_coupling_size_MHz": 0.213, "highest_NQR_line_MHz": 0.064}, "Te": {"Vzz_1e21_V_per_m2": 0.194, "asymmetry": 0.0}}}, "structure": {"cell": {"a": 4.559, "c": 7.426}, "sites": [["Mg", "2b", "1/3", "2/3", 0], ["Te", "2b", "1/3", "2/3", 0.3762]], "relaxed_in": "r²SCAN+rVV10", "starting_structure": "a measured one from the Crystallography Open Database"}, "ground_state": {"method": "r²SCAN+rVV10", "program": "dft", "energy_above_hull_meV_per_atom": 0, "magnetic_order": "none"}, "run_times": {"this_property": ["r²SCAN+rVV10 single point with electric field gradients (4 atoms, 320 k-points): 7 s on 4 vCPUs (Intel Xeon)."]}}